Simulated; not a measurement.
{"material": "amorphous Si₁O₁.₇₁N₀.₁₉ on Si", "family": "amorphous insulators on silicon, germanium and other cubic channels", "design": {"channel": "Si", "host": "Si", "guest": null, "share": 0.4, "nitrogen": 0.1}, "what": "one periodic stack of amorphous Si₁O₁.₇₁N₀.₁₉ and Si(001), with two interfaces", "formula": "N10O91Si133", "method": "A stack is periodic, with two abrupt interfaces on Si(001), and has no native oxide, interlayer, hydrogen or fixed charge. The insulator has just enough extra anions to take the electrons of the faces' cut bonds. The insulator was melted and quenched between the faces by the learned potential PET-MAD, with every mass set to 25 u, under restraints that keep the channel whole, its back bonds free of anions, the anions apart and the film unpolarised. Then r²SCAN relaxed it for up to about eight steps at one k-point, with the channel's inner planes held, and lined up the two sides by the potentials at their atoms. The insulator's edges are medians over 6 cells of the glass alone, which PET-MAD quenched and r²SCAN relaxed. They are from PBE0 with 1/ε∞ of exact exchange, in one snapshot of PET-MAD's zero-point and 300 K vibrations. The channel's edges are HSE06's at r²SCAN's lattice, with the valence edge raised as spin–orbit coupling raises r²SCAN's. The code is our DFT code, but for the channel's lattice and spin–orbit shift and the glass's ε∞, which are VASP's.", "check_against_measurements": {"summary": "This method failed its check, against internal photoemission from one group on 12 channels and photoemission from seven groups on silicon. Between channels, a change in the insulator's conduction edge over the channel's valence edge was 0.68 eV off (root mean square), where 0.5 was allowed and predicting no change gives 0.70. A change of insulator was 0.69 eV off for electrons, against 0.64, and 0.87 for holes, against 0.92. Without silica, both were about twice as far off as predicting no change. Against internal photoemission, the conduction edges of insulators other than silica lay 0.5 eV too low on silicon, on average, and 0.5 eV too high on germanium. Barriers for holes were 0.7 eV too high on average, and Al₂O₃'s and HfO₂'s on silicon 0.9 to 2.3 eV too high. Nine of the alloy channels weren't compared, SiGe among them. The channel's gap, which the barrier for electrons subtracts, is unchecked, as are the density, the permittivity and the bonds.", "properties": {}}, "caveats": ["The potential feels no long-range field, and it sets where the ions near the interface end up, and so the interface's dipole. Melting eight pairs again in r²SCAN moved their mean barriers by up to 0.7 eV, and the standard errors leave that out.", "A stack has a gap if r²SCAN gives it over 0.3 eV at its one k-point. The others are averaged in, and the mean is unsound if they are the majority.", "By our own rule, a cell is partly crystallised if its cations' strongest Bragg peak is over half a perfect crystal's. Glassy ones have 0.15 to 0.4 of it, and some lie between.", "The hybrid's gaps of these glasses can miss those of real films by about 2 eV either way. Silica's is 9.9 eV against a measured 8.9 (Afanas'ev and Stesmans, 2000)."], "against_photoemission": "This very pair wasn't compared. In the check's SiO₂ on Si, the insulator's conduction edge over the channel's valence edge is 0.11 eV below the median of 3 series of measurements (whose values span 0.2 eV), and the barrier for holes is 1.13 eV above the median of 5 series of measurements (whose values span 0.5 eV). Nitrogen moves the valence edge, and this design may miss by another amount.", "this_stack": {"electron_barrier_ev": 2.22, "hole_barrier_ev": 5.209, "r2scan_gap_at_one_k_point_ev": 0.96}, "mean_of_all_stacks": {"electron_barrier_ev": 2.568, "hole_barrier_ev": 4.861, "percent_with_a_gap": 100.0}, "partly_crystallised": false, "strongest_bragg_peak_of_the_cations": 0.156, "mean_atom_of_the_channel_faces": {"bonds_to_insulator_anions": 2.062, "bonds_to_insulator_cations": 0.0, "bonds_along_the_face": 0.0, "share_with_under_four_bonds": 0.0}, "largest_force_left_ev_angstrom": 0.053, "quench_ps": 13.8, "structure_from_learned_potential": {"lattice_angstrom": [[10.88, 0.0, 0.0], [0.0, 10.88, 0.0], [0.0, 0.0, 32.259]], "sites_fractional": [["Si", 0.9576, 0.9692, 0.4245], ["Si", 0.2496, 0.2386, 0.4218], ["Si", 0.977, 0.4683, 0.4205], ["Si", 0.2517, 0.7826, 0.4282], ["Si", 0.477, 0.9694, 0.4199], ["Si", 0.764, 0.2709, 0.4228], ["Si", 0.5294, 0.5328, 0.4164], ["Si", 0.7498, 0.7436, 0.4288], ["Si", 0.1202, 0.3629, 0.379], ["Si", 0.3844, 0.1264, 0.3797], ["Si", 0.1189, 0.8828, 0.3819], ["Si", 0.363, 0.6324, 0.3833], ["Si", 0.6288, 0.379, 0.3781], ["Si", 0.8665, 0.1215, 0.3816], ["Si", 0.6264, 0.8642, 0.3815], ["Si", 0.8775, 0.6265, 0.3833], ["Si", 0.9944, 0.2405, 0.3373], ["Si", 0.2471, 0.004, 0.3385], ["Si", 0.002, 0.7501, 0.3392], ["Si", 0.2484, 0.4988, 0.3395], ["Si", 0.5039, 0.2529, 0.337], ["Si", 0.7437, 0.9972, 0.3385], ["Si", 0.4954, 0.7469, 0.3384], ["Si", 0.7561, 0.5042, 0.3376], ["Si", 0.125, 0.125, 0.2951], ["Si", 0.375, 0.375, 0.2951], ["Si", 0.125, 0.625, 0.2951], ["Si", 0.375, 0.875, 0.2951], ["Si", 0.625, 0.125, 0.2951], ["Si", 0.875, 0.375, 0.2951], ["Si", 0.625, 0.625, 0.2951], ["Si", 0.875, 0.875, 0.2951], ["Si", 0.0, 0.0, 0.2529], ["Si", 0.25, 0.25, 0.2529], ["Si", 0.0, 0.5, 0.2529], ["Si", 0.25, 0.75, 0.2529], ["Si", 0.5, 0.0, 0.2529], ["Si", 0.75, 0.25, 0.2529], ["Si", 0.5, 0.5, 0.2529], ["Si", 0.75, 0.75, 0.2529], ["Si", 0.125, 0.375, 0.2108], ["Si", 0.375, 0.125, 0.2108], ["Si", 0.125, 0.875, 0.2108], ["Si", 0.375, 0.625, 0.2108], ["Si", 0.625, 0.375, 0.2108], ["Si", 0.875, 0.125, 0.2108], ["Si", 0.625, 0.875, 0.2108], ["Si", 0.875, 0.625, 0.2108], ["Si", 0.0, 0.25, 0.1686], ["Si", 0.25, 0.0, 0.1686], ["Si", 0.0, 0.75, 0.1686], ["Si", 0.25, 0.5, 0.1686], ["Si", 0.5, 0.25, 0.1686], ["Si", 0.75, 0.0, 0.1686], ["Si", 0.5, 0.75, 0.1686], ["Si", 0.75, 0.5, 0.1686], ["Si", 0.125, 0.125, 0.1265], ["Si", 0.375, 0.375, 0.1265], ["Si", 0.125, 0.625, 0.1265], ["Si", 0.375, 0.875, 0.1265], ["Si", 0.625, 0.125, 0.1265], ["Si", 0.875, 0.375, 0.1265], ["Si", 0.625, 0.625, 0.1265], ["Si", 0.875, 0.875, 0.1265], ["Si", 0.9961, 0.9997, 0.0835], ["Si", 0.2413, 0.2592, 0.0865], ["Si", 0.9976, 0.5016, 0.0815], ["Si", 0.2555, 0.744, 0.0853], ["Si", 0.4988, 0.9965, 0.0862], ["Si", 0.7528, 0.2551, 0.0833], ["Si", 0.5064, 0.4988, 0.0849], ["Si", 0.743, 0.7594, 0.0814], ["Si", 0.1261, 0.3752, 0.0379], ["Si", 0.3754, 0.1329, 0.0515], ["Si", 0.1378, 0.8775, 0.046], ["Si", 0.3752, 0.6117, 0.0431], ["Si", 0.64, 0.3919, 0.0399], ["Si", 0.8644, 0.1228, 0.0398], ["Si", 0.6003, 0.8777, 0.0363], ["Si", 0.8757, 0.6371, 0.0401], ["Si", 0.0188, 0.2223, 0.0004], ["Si", 0.2398, 0.0325, 0.0083], ["Si", 0.0318, 0.7453, 0.0031], ["Si", 0.302, 0.4488, 0.9994], ["Si", 0.5051, 0.251, 0.0119], ["Si", 0.6968, 0.0389, 0.9991], ["Si", 0.4756, 0.7326, 0.9937], ["Si", 0.7208, 0.5599, 0.994], ["O", 0.0653, 0.4081, 0.818], ["O", 0.1309, 0.4113, 0.6794], ["O", 0.8046, 0.7384, 0.5615], ["O", 0.1453, 0.8689, 0.9226], ["O", 0.2017, 0.1284, 0.4527], ["O", 0.5962, 0.1501, 0.9885], ["O", 0.5227, 0.1759, 0.8631], ["O", 0.7995, 0.5468, 0.9507], ["O", 0.5371, 0.4621, 0.7315], ["O", 0.8972, 0.4666, 0.5475], ["O", 0.7047, 0.3168, 0.8432], ["Si", 0.0312, 0.5234, 0.5589], ["Si", 0.2557, 0.6744, 0.8429], ["O", 0.3333, 0.5548, 0.6014], ["O", 0.1407, 0.9152, 0.6816], ["Si", 0.3991, 0.6534, 0.6323], ["O", 0.8561, 0.169, 0.7232], ["Si", 0.8629, 0.1815, 0.6729], ["O", 0.8303, 0.7588, 0.6443], ["O", 0.4932, 0.4582, 0.4594], ["N", 0.6656, 0.9571, 0.8761], ["O", 0.7186, 0.3415, 0.7654], ["O", 0.9051, 0.2327, 0.8022], ["Si", 0.9985, 0.8363, 0.9234], ["O", 0.9216, 0.5586, 0.6849], ["Si", 0.7832, 0.0026, 0.9081], ["O", 0.1254, 0.1194, 0.994], ["Si", 0.5985, 0.4269, 0.775], ["Si", 0.1729, 0.1491, 0.58], ["O", 0.8932, 0.5782, 0.7966], ["O", 0.2818, 0.8143, 0.8285], ["N", 0.165, 0.7471, 0.4676], ["Si", 0.5142, 0.5737, 0.8446], ["Si", 0.4221, 0.3735, 0.4908], ["O", 0.5445, 0.706, 0.8674], ["O", 0.6319, 0.0677, 0.532], ["O", 0.7081, 0.3481, 0.5822], ["O", 0.2656, 0.2377, 0.7443], ["N", 0.3607, 0.7632, 0.9539], ["O", 0.1276, 0.6365, 0.8206], ["Si", 0.1369, 0.3991, 0.4895], ["Si", 0.8075, 0.615, 0.6578], ["O", 0.1368, 0.8717, 0.5419], ["O", 0.672, 0.5646, 0.5405], ["O", 0.5334, 0.2101, 0.6073], ["O", 0.3729, 0.0992, 0.6559], ["O", 0.4429, 0.5739, 0.6714], ["O", 0.3702, 0.8772, 0.4369], ["O", 0.9167, 0.9369, 0.8995], ["O", 0.8562, 0.8654, 0.4333], ["O", 0.9228, 0.9238, 0.5866], ["Si", 0.0711, 0.8997, 0.5851], ["O", 0.9571, 0.8382, 0.972], ["Si", 0.592, 0.9454, 0.5568], ["Si", 0.9361, 0.2339, 0.9067], ["O", 0.7873, 0.5423, 0.6153], ["N", 0.6282, 0.5536, 0.806], ["O", 0.5995, 0.3943, 0.6549], ["Si", 0.2931, 0.897, 0.9305], ["O", 0.5004, 0.3451, 0.8021], ["O", 0.2905, 0.5105, 0.9535], ["Si", 0.5683, 0.5071, 0.6857], ["O", 0.7065, 0.2119, 0.4666], ["Si", 0.4118, 0.0032, 0.6917], ["Si", 0.297, 0.5348, 0.5526], ["Si", 0.1662, 0.7834, 0.6584], ["O", 0.3195, 0.1692, 0.5791], ["O", 0.2327, 0.6564, 0.8927], ["Si", 0.5944, 0.0541, 0.8388], ["Si", 0.3448, 0.9469, 0.8373], ["Si", 0.0612, 0.5472, 0.7008], ["N", 0.4742, 0.9692, 0.5915], ["O", 0.5971, 0.6424, 0.9829], ["O", 0.2777, 0.3501, 0.4689], ["O", 0.7314, 0.1916, 0.6502], ["O", 0.0306, 0.3097, 0.7391], ["Si", 0.7041, 0.7071, 0.5256], ["Si", 0.818, 0.8286, 0.6], ["Si", 0.7682, 0.6116, 0.8224], ["Si", 0.0386, 0.5425, 0.797], ["O", 0.5981, 0.8165, 0.532], ["O", 0.1272, 0.1184, 0.5341], ["Si", 0.7403, 0.2358, 0.8016], ["O", 0.1299, 0.6661, 0.9739], ["O", 0.979, 0.2612, 0.9533], ["Si", 0.9717, 0.1783, 0.756], ["Si", 0.0894, 0.0421, 0.6598], ["O", 0.7485, 0.7595, 0.8291], ["Si", 0.6645, 0.7999, 0.8694], ["O", 0.6296, 0.6348, 0.4279], ["O", 0.2845, 0.6737, 0.5362], ["O", 0.5362, 0.0349, 0.4611], ["O", 0.3431, 0.9555, 0.888], ["Si", 0.5551, 0.3165, 0.8492], ["O", 0.0827, 0.5374, 0.7491], ["Si", 0.1573, 0.7391, 0.5176], ["Si", 0.0892, 0.1336, 0.4861], ["O", 0.1443, 0.1732, 0.6771], ["Si", 0.2499, 0.6496, 0.9426], ["O", 0.5201, 0.7313, 0.6167], ["O", 0.9327, 0.3047, 0.6539], ["O", 0.0429, 0.4964, 0.6098], ["O", 0.4021, 0.4464, 0.5335], ["Si", 0.8254, 0.6359, 0.9108], ["O", 0.3133, 0.9993, 0.966], ["O", 0.0509, 0.2785, 0.4861], ["O", 0.1352, 0.6656, 0.6862], ["O", 0.941, 0.0592, 0.6604], ["O", 0.9635, 0.6967, 0.9078], ["N", 0.6853, 0.0987, 0.801], ["O", 0.7443, 0.983, 0.956], ["O", 0.4866, 0.9572, 0.8237], ["N", 0.5223, 0.911, 0.6793], ["Si", 0.5401, 0.8758, 0.6299], ["Si", 0.4253, 0.1114, 0.6078], ["Si", 0.7633, 0.4821, 0.57], ["O", 0.3718, 0.5893, 0.8291], ["O", 0.2754, 0.0556, 0.8108], ["O", 0.9893, 0.0366, 0.4704], ["O", 0.8656, 0.3757, 0.4361], ["N", 0.1624, 0.4537, 0.5384], ["O", 0.7938, 0.5609, 0.8693], ["O", 0.3351, 0.0129, 0.7333], ["O", 0.5181, 0.4458, 0.8734], ["O", 0.1162, 0.2725, 0.6014], ["Si", 0.1527, 0.2739, 0.7142], ["O", 0.0438, 0.6613, 0.5417], ["Si", 0.5935, 0.1417, 0.4888], ["O", 0.0655, 0.4983, 0.4616], ["O", 0.3091, 0.7656, 0.6467], ["Si", 0.647, 0.2886, 0.6239], ["O", 0.8157, 0.1486, 0.9048], ["O", 0.6857, 0.6007, 0.6859], ["Si", 0.9898, 0.3032, 0.8411], ["O", 0.9119, 0.3598, 0.8799], ["O", 0.4855, 0.2423, 0.4991], ["O", 0.6825, 0.9064, 0.6021], ["O", 0.7592, 0.721, 0.4808], ["Si", 0.2334, 0.0924, 0.764], ["O", 0.7329, 0.7535, 0.9123], ["N", 0.1333, 0.0261, 0.6092], ["O", 0.0423, 0.1919, 0.871], ["N", 0.0821, 0.0774, 0.7582], ["O", 0.0869, 0.7824, 0.6164], ["Si", 0.0534, 0.3652, 0.6334], ["O", 0.4002, 0.3376, 0.9887]]}, "structure_after_r2scan": {"lattice_angstrom": [[10.88, 0.0, 0.0], [0.0, 10.88, 0.0], [0.0, 0.0, 32.259]], "sites_fractional": [["Si", 0.9591, 0.9687, 0.4238], ["Si", 0.2483, 0.2356, 0.4177], ["Si", 0.9759, 0.4668, 0.4176], ["Si", 0.255, 0.7812, 0.4248], ["Si", 0.4772, 0.9696, 0.4174], ["Si", 0.7633, 0.2714, 0.4211], ["Si", 0.5303, 0.5312, 0.4141], ["Si", 0.7506, 0.743, 0.4262], ["Si", 0.1191, 0.3626, 0.3768], ["Si", 0.3867, 0.1258, 0.3775], ["Si", 0.1193, 0.883, 0.3813], ["Si", 0.3639, 0.6303, 0.3826], ["Si", 0.6292, 0.3783, 0.3767], ["Si", 0.8669, 0.1209, 0.3818], ["Si", 0.6264, 0.8646, 0.3803], ["Si", 0.8792, 0.6267, 0.382], ["Si", 0.9926, 0.2387, 0.3364], ["Si", 0.2456, 0.0034, 0.3377], ["Si", 0.0026, 0.7512, 0.3383], ["Si", 0.2494, 0.4988, 0.3385], ["Si", 0.5048, 0.2535, 0.3358], ["Si", 0.7442, 0.9974, 0.338], ["Si", 0.4953, 0.7461, 0.3377], ["Si", 0.757, 0.5044, 0.3367], ["Si", 0.125, 0.125, 0.2951], ["Si", 0.375, 0.375, 0.2951], ["Si", 0.125, 0.625, 0.2951], ["Si", 0.375, 0.875, 0.2951], ["Si", 0.625, 0.125, 0.2951], ["Si", 0.875, 0.375, 0.2951], ["Si", 0.625, 0.625, 0.2951], ["Si", 0.875, 0.875, 0.2951], ["Si", 0.0, 0.0, 0.2529], ["Si", 0.25, 0.25, 0.2529], ["Si", 0.0, 0.5, 0.2529], ["Si", 0.25, 0.75, 0.2529], ["Si", 0.5, 0.0, 0.2529], ["Si", 0.75, 0.25, 0.2529], ["Si", 0.5, 0.5, 0.2529], ["Si", 0.75, 0.75, 0.2529], ["Si", 0.125, 0.375, 0.2108], ["Si", 0.375, 0.125, 0.2108], ["Si", 0.125, 0.875, 0.2108], ["Si", 0.375, 0.625, 0.2108], ["Si", 0.625, 0.375, 0.2108], ["Si", 0.875, 0.125, 0.2108], ["Si", 0.625, 0.875, 0.2108], ["Si", 0.875, 0.625, 0.2108], ["Si", 0.0, 0.25, 0.1686], ["Si", 0.25, 0.0, 0.1686], ["Si", 0.0, 0.75, 0.1686], ["Si", 0.25, 0.5, 0.1686], ["Si", 0.5, 0.25, 0.1686], ["Si", 0.75, 0.0, 0.1686], ["Si", 0.5, 0.75, 0.1686], ["Si", 0.75, 0.5, 0.1686], ["Si", 0.125, 0.125, 0.1265], ["Si", 0.375, 0.375, 0.1265], ["Si", 0.125, 0.625, 0.1265], ["Si", 0.375, 0.875, 0.1265], ["Si", 0.625, 0.125, 0.1265], ["Si", 0.875, 0.375, 0.1265], ["Si", 0.625, 0.625, 0.1265], ["Si", 0.875, 0.875, 0.1265], ["Si", 0.9973, 0.9987, 0.0834], ["Si", 0.2438, 0.2556, 0.0863], ["Si", 0.9998, 0.4991, 0.0815], ["Si", 0.2568, 0.7419, 0.0854], ["Si", 0.5005, 0.994, 0.0859], ["Si", 0.7548, 0.2533, 0.0831], ["Si", 0.5084, 0.4964, 0.085], ["Si", 0.7449, 0.7578, 0.0814], ["Si", 0.1271, 0.3702, 0.0375], ["Si", 0.3768, 0.1291, 0.0509], ["Si", 0.1394, 0.8757, 0.0459], ["Si", 0.3753, 0.6065, 0.0432], ["Si", 0.6412, 0.3884, 0.0398], ["Si", 0.8659, 0.1204, 0.039], ["Si", 0.6032, 0.8748, 0.0358], ["Si", 0.8776, 0.6344, 0.0403], ["Si", 0.0221, 0.2166, 0.9996], ["Si", 0.2413, 0.0288, 0.0076], ["Si", 0.0342, 0.7424, 0.0035], ["Si", 0.3036, 0.4412, 0.9999], ["Si", 0.5078, 0.2464, 0.0114], ["Si", 0.6987, 0.0364, 0.9984], ["Si", 0.4802, 0.7242, 0.9947], ["Si", 0.7234, 0.5541, 0.9953], ["O", 0.076, 0.3981, 0.8146], ["O", 0.132, 0.4443, 0.6713], ["O", 0.8073, 0.7385, 0.5576], ["O", 0.1522, 0.8594, 0.9205], ["O", 0.2047, 0.1268, 0.4496], ["O", 0.5979, 0.1464, 0.9865], ["O", 0.5344, 0.1652, 0.861], ["O", 0.8027, 0.5394, 0.9515], ["O", 0.5475, 0.4607, 0.7306], ["O", 0.8919, 0.4668, 0.5421], ["O", 0.7163, 0.3052, 0.841], ["Si", 0.0263, 0.5245, 0.5532], ["Si", 0.2645, 0.6558, 0.844], ["O", 0.3315, 0.5456, 0.5986], ["O", 0.162, 0.9213, 0.6774], ["Si", 0.4005, 0.6407, 0.6295], ["O", 0.8725, 0.1744, 0.7209], ["Si", 0.881, 0.1857, 0.6699], ["O", 0.8322, 0.7587, 0.6406], ["O", 0.4946, 0.4556, 0.457], ["N", 0.6763, 0.948, 0.8745], ["O", 0.7271, 0.3333, 0.7635], ["O", 0.9181, 0.2257, 0.7995], ["Si", 0.0053, 0.8275, 0.9229], ["O", 0.9198, 0.5631, 0.6826], ["Si", 0.7918, 0.9957, 0.9074], ["O", 0.128, 0.1137, 0.9907], ["Si", 0.6077, 0.4205, 0.7739], ["Si", 0.1833, 0.1584, 0.5781], ["O", 0.9009, 0.5668, 0.7982], ["O", 0.2998, 0.7932, 0.829], ["N", 0.1686, 0.7474, 0.4646], ["Si", 0.5243, 0.562, 0.8451], ["Si", 0.4207, 0.372, 0.4878], ["O", 0.553, 0.6965, 0.8666], ["O", 0.6295, 0.0667, 0.5299], ["O", 0.7081, 0.3461, 0.5804], ["O", 0.3045, 0.2015, 0.7469], ["N", 0.3642, 0.7518, 0.9541], ["O", 0.1392, 0.6242, 0.8189], ["Si", 0.1357, 0.3978, 0.4857], ["Si", 0.8085, 0.6155, 0.6546], ["O", 0.1373, 0.8731, 0.5385], ["O", 0.6694, 0.5646, 0.5387], ["O", 0.5455, 0.1967, 0.6096], ["O", 0.3866, 0.0806, 0.6576], ["O", 0.4481, 0.5589, 0.6675], ["O", 0.3722, 0.8765, 0.4346], ["O", 0.924, 0.9283, 0.8985], ["O", 0.8561, 0.8661, 0.4322], ["O", 0.926, 0.9245, 0.5841], ["Si", 0.0753, 0.9033, 0.582], ["O", 0.9622, 0.8336, 0.9709], ["Si", 0.5913, 0.943, 0.554], ["Si", 0.9441, 0.2273, 0.9052], ["O", 0.7877, 0.542, 0.6122], ["N", 0.6373, 0.544, 0.806], ["O", 0.6131, 0.3845, 0.6559], ["Si", 0.2992, 0.8848, 0.9317], ["O", 0.5121, 0.3355, 0.8008], ["O", 0.2877, 0.4995, 0.9534], ["Si", 0.5752, 0.5014, 0.684], ["O", 0.7051, 0.2126, 0.465], ["Si", 0.4256, 0.9777, 0.6911], ["Si", 0.2931, 0.5318, 0.5497], ["Si", 0.1706, 0.7843, 0.6566], ["O", 0.3309, 0.1698, 0.5814], ["O", 0.2352, 0.6429, 0.893], ["Si", 0.6062, 0.0434, 0.8374], ["Si", 0.3596, 0.9247, 0.8395], ["Si", 0.0619, 0.5538, 0.6975], ["N", 0.4759, 0.9614, 0.5899], ["O", 0.6003, 0.6352, 0.9817], ["O", 0.2771, 0.3509, 0.4661], ["O", 0.7498, 0.1881, 0.6472], ["O", 0.0641, 0.3029, 0.7357], ["Si", 0.7042, 0.7052, 0.5227], ["Si", 0.8219, 0.8271, 0.5963], ["Si", 0.7763, 0.6016, 0.8235], ["Si", 0.0467, 0.535, 0.7948], ["O", 0.5983, 0.8149, 0.5291], ["O", 0.1459, 0.1296, 0.531], ["Si", 0.7492, 0.2263, 0.7992], ["O", 0.131, 0.6614, 0.9739], ["O", 0.9825, 0.256, 0.9517], ["Si", 0.9841, 0.1837, 0.7538], ["Si", 0.1077, 0.0457, 0.6558], ["O", 0.7581, 0.7498, 0.8293], ["Si", 0.6737, 0.7906, 0.8694], ["O", 0.6286, 0.6346, 0.4257], ["O", 0.2809, 0.6726, 0.5353], ["O", 0.5383, 0.0323, 0.4589], ["O", 0.3574, 0.9389, 0.8892], ["Si", 0.5667, 0.3062, 0.848], ["O", 0.078, 0.5362, 0.7463], ["Si", 0.1572, 0.7396, 0.5143], ["Si", 0.0948, 0.1337, 0.4839], ["O", 0.1719, 0.1708, 0.6746], ["Si", 0.2518, 0.6396, 0.9435], ["O", 0.5188, 0.7197, 0.6118], ["O", 0.9477, 0.3078, 0.6516], ["O", 0.0362, 0.501, 0.6033], ["O", 0.3993, 0.4456, 0.5302], ["Si", 0.8303, 0.6275, 0.912], ["O", 0.3156, 0.9915, 0.9655], ["O", 0.0503, 0.2765, 0.4821], ["O", 0.1219, 0.6862, 0.6889], ["O", 0.9603, 0.0624, 0.6602], ["O", 0.9682, 0.6879, 0.9074], ["N", 0.6952, 0.0885, 0.7985], ["O", 0.7494, 0.9821, 0.9549], ["O", 0.4969, 0.947, 0.8227], ["N", 0.5353, 0.889, 0.6762], ["Si", 0.5442, 0.8619, 0.626], ["Si", 0.4335, 0.1026, 0.609], ["Si", 0.7622, 0.4808, 0.5672], ["O", 0.3804, 0.5696, 0.8308], ["O", 0.2783, 0.0254, 0.8127], ["O", 0.9954, 0.0335, 0.47], ["O", 0.8638, 0.3771, 0.4343], ["N", 0.159, 0.4534, 0.5343], ["O", 0.7962, 0.5522, 0.8706], ["O", 0.3503, 0.9764, 0.7338], ["O", 0.5318, 0.4329, 0.8732], ["O", 0.1299, 0.2814, 0.6005], ["Si", 0.1751, 0.2124, 0.7225], ["O", 0.0407, 0.6628, 0.5369], ["Si", 0.5921, 0.1409, 0.4864], ["O", 0.0635, 0.4983, 0.4587], ["O", 0.311, 0.75, 0.6458], ["Si", 0.6574, 0.2826, 0.623], ["O", 0.8253, 0.1407, 0.9009], ["O", 0.6851, 0.6022, 0.6821], ["Si", 0.0013, 0.2981, 0.84], ["O", 0.9206, 0.3538, 0.8778], ["O", 0.4826, 0.24, 0.4963], ["O", 0.6847, 0.9011, 0.5986], ["O", 0.7594, 0.7177, 0.478], ["Si", 0.2613, 0.0616, 0.7653], ["O", 0.7392, 0.7466, 0.9126], ["N", 0.1382, 0.0316, 0.6046], ["O", 0.0527, 0.1862, 0.8692], ["N", 0.1083, 0.0869, 0.7517], ["O", 0.0939, 0.7883, 0.6142], ["Si", 0.0642, 0.3797, 0.6311], ["O", 0.403, 0.3322, 0.9878]]}, "definitions": "The barrier for holes is the channel's valence edge less the insulator's, and that for electrons is the insulator's conduction edge less the channel's. By our own rule, the glass's valence edge passes over one filled level for every 20 anions, which in oxides usually puts it 0.2 to 0.7 eV under the highest, and with nitrogen can put it further. Its conduction edge passes over up to as many empty levels that are spread over fewer than ten atoms.", "run_times": ["r²SCAN and HSE06 on the channel's crystal in our DFT code (8 atoms): 26 s on 16 vCPUs (Intel Xeon).", "melt, quench and vibrations of the glass with PET-MAD, 6 runs (119 atoms): 1,652 to 2,579 s each on 4 vCPUs (AMD EPYC).", "r²SCAN relaxation of the glass in our DFT code, 6 runs (119 atoms): 101 to 241 s each on 16 vCPUs (AMD EPYC, Intel Xeon).", "levels of the glass in our DFT code, once with HSE06 and twice with dielectric-dependent PBE0, 6 runs (119 atoms): 208 to 285 s each on 16 vCPUs (AMD EPYC).", "melt and quench of the insulator on the channel with PET-MAD, 10 runs (234 atoms): 752 to 1,175 s each on 16 vCPUs (AMD EPYC, Intel Xeon).", "r²SCAN relaxation of the stack in our DFT code, 10 runs (234 atoms): 81 to 253 s each on 16 vCPUs (AMD EPYC, Intel Xeon)."]}